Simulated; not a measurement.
{"formula": "SrPdZnSn2", "space_group": "P4/nmm", "property": "plasma frequency and Fermi velocity", "method": {"name": "r²SCAN", "program": "The DFT code and BoltzTraP2 26.3.1", "known_error": "In our tests on 28 metals, its plasma frequencies missed the measured ones by 13% in the median and were mostly too high, most of all in the magnets Fe and FeSn, at 1.7 and 2.6 times the measured."}, "notes": ["BoltzTraP2 interpolated the bands from 228 irreducible k-points. The sums over the Fermi surface are at 300 K, without spin–orbit coupling. The plasma frequency is Drude's, unscreened. All electrons are taken to have one mean free path λ, which isn't calculated. Correlations that make electrons heavier are left out."], "structure": {"origin_choice": 2, "cell": {"a": 4.564, "c": 11.359}, "sites": [["Sr", "2c", 0.25, 0.25, 0.2482], ["Pd", "2c", 0.25, 0.25, 0.6283], ["Zn", "2a", 0.75, 0.25, 0], ["Sn", "2b", 0.75, 0.25, 0.5], ["Sn", "2c", 0.25, 0.25, 0.8621]], "relaxed_in": "r²SCAN", "starting_structure": "a calculated one from the Open Quantum Materials Database"}, "values": {"plasma_frequency_eV": 4.86, "rms_fermi_velocity_1e5_m_per_s": 7.4, "resistivity_times_mean_free_path_1e-16_ohm_m2": 16.3, "lowest_plasma_frequency_eV": 3.66, "highest_plasma_frequency_eV": 5.36, "resistivity_times_mean_free_path_along_best_axis_1e-16_ohm_m2": 13.3, "resistivity_times_mean_free_path_along_worst_axis_1e-16_ohm_m2": 29.4}, "ground_state": {"method": "r²SCAN", "program": "dft", "energy_above_hull_meV_per_atom": 8, "magnetic_order": "none"}, "notes_on_the_results": {"notes": ["The plasma frequency is 5.36 eV in the ab plane and 3.66 along c, with a root mean square of 4.86. On their own k-mesh, these sums have 0.39 states per eV and atom at the Fermi level.", "The resistivity times λ is 13.3 × 10⁻¹⁶ Ω m² in the ab plane and 29.4 along c, with a harmonic mean of 16.3."]}, "run_times": {"this_property": ["r²SCAN single point with band energies (10 atoms, 196 k-points, bands at 40 k-points): 19 s on 4 vCPUs (AMD EPYC).", "r²SCAN single point with band energies, 4 runs (10 atoms, 196 k-points): from 10 s (bands at 93 k-points) to 17 s (bands at 320 k-points) on 16 vCPUs (AMD EPYC), summing to 50 s.", "BoltzTraP2, band interpolation and Boltzmann transport, 3 runs (10 atoms, 5 bands): from 8 s (40 irreducible k-points) to 9 s (228 irreducible k-points) on 4 vCPUs (AMD EPYC), summing to 26 s.", "Together these used 16 vCPU-minutes."]}}